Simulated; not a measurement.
{"what": "Modifying a surface, as before an etch: added HF, on bare α-quartz SiO₂(0001), closed by siloxane bridges", "coverage": "10 HF molecules in the cell, which is 7.0 per nm², or 10/7 for each (1×1) cell of the unreconstructed face", "series": "The coverage changes, through 1, 2, 4, 5, 7 and 10 in the cell.", "method": "Plane-wave PAW DFT in our DFT code, with a smooth cutoff centred on 570 eV, a Γ-centred 2×2 mesh, a dipole correction, and Gaussian smearing of 0.02 eV, extrapolated to zero. Slabs and gases were relaxed in r²SCAN+rVV10. RPBE, rev-vdW-DF2 and HSE06 are single points on the r²SCAN+rVV10 structures and lattice, and of those only rev-vdW-DF2 has dispersion. The cell keeps the untreated lattice, so a modified layer can be strained. Energies have no zero-point, thermal or spin–orbit terms, and none is a barrier. Each slab's energy had a search for lower electronic states, spin-polarised ones included (a lighter one in HSE06). Each gas is the lowest of a few shapes, in each functional's own lowest spin, which needn't be the measured ground state.", "starting_surface": "H₁₄O₇₇Si₃₅, over 143.6 Å². The slab was cut from the bulk crystal, with five planes of Si. Its lowest layers are held at the bulk's places, and their cut bonds are capped with OH. Its top was annealed with the learned potential PET-MAD-S 1.6, and r²SCAN+rVV10 then chose among several forms. Its highest filled level lies at its back.", "search": "Basin hopping with short anneals, on the learned potentials PET-MAD-XS and PET-MAD-S (1.6), which have no spin, tried 9,849 structures, with the added atoms on the surface, in its bonds and beneath it. From the lowest, 200 more were tried on another learned potential. The lowest structures with other added elements were also tried here, first on a learned potential. The surface's own atoms could move, but none was added or lost. A structure didn't count if a molecule had come off (but for a hydride that hydrogen bonds hold), if two like added atoms had bonded, if one lay among the held atoms, or if it stood over 6 Å above the starting top. DFT calculated 20 of them and relaxed 16, with PET-MAD-S choosing the optimiser's steps. The lowest in this cell needn't be the real surface's form, nor one that it can reach.", "known_errors": "This surface's values haven't been checked against measurements. On elemental metals, r²SCAN+rVV10 overbound 14 measured adatoms by a mean 12% of their bonds (0.41 eV), and RPBE erred by 5%. Against nine measured enthalpies of reactions among main-group gases, the bare electronic energies were off by a mean 2% (0.16 eV) in r²SCAN+rVV10, 8% in RPBE, 5% in rev-vdW-DF2 and 2% in HSE06. Against four of tungsten's fluorides, which also lack spin–orbit coupling, r²SCAN+rVV10 overbound by a mean 7% (0.9 eV). Removal energies haven't been checked against measurements, and aren't etch rates. They can jump by several eV between coverages, with how well the hole heals. Of about 1,600 whose remaining atoms another calculation also reached, a fifth were over 10% lower with the rest in its lowest known form. RPBE's removal energies can be far below the others'. In one test each on Si, TiN and HfO₂, relaxing the slabs in RPBE at its own volume raised them by 1, 5 and 19% (up to 0.65 eV), which closed under a fifth of that difference. A second search, twice as hard and from another seed, ended over 0.05 eV a cell above or below the first in 3 of 78 plain overlayers, and in 33 of 76 rebuilt layers. Those 33 differed by a median 3% of the mean reaction energy (0.04 eV), and four by over 10%. On the same structures and one k-point, VASP differed from our DFT code by a mean 0.7% in both 173 reaction energies (0.01 eV) and 100 removal energies (0.03 eV). Lower structures can still have been missed. A rebuilt layer's shift of levels depends on the structure that its search ended in, which all the methods share. In 76 such layers a second search moved it by a mean 22% (0.24 eV) in r²SCAN+rVV10, and by up to 2 eV, with a change of sign. It moved 78 plain overlayers' shifts by a mean 4%, and seven of those by 0.05 to 0.5 eV.", "lowest_structure_in_r²SCAN+rVV10": "Back bonds broken in the cell: 24. Added atoms that lie beneath a neighbour, other than H on N, O or a halogen: 0. Atoms other than H, N, O, S and halogens that lie over 1.2 Å from the starting places that they best match: 14 Si (up to 2.9 Å; 1 lifted by over 1.5 Å, and at most 1.9). With so many moved, another matching of the atoms could give far fewer broken and new bonds. Still whole: 0 of the 10 HF. New bonds among the surface's own atoms: 14 Si–O. Formed, and still on the surface: 2 H₂O.", "reaction_energies_eV (negative is downhill)": [{"reaction": "HF(g) → HF(surface, split or whole)", "mean_from_the_starting_surface": {"r²SCAN+rVV10": -1.21, "RPBE": -0.92, "rev-vdW-DF2": -1.13, "HSE06": -1.01}, "methods_on_its_sign": "they agree", "mean_from_7_to_10_in_the_cell": {"r²SCAN+rVV10": -0.69, "RPBE": -0.42, "rev-vdW-DF2": -0.58, "HSE06": -0.53}}], "taking_off_an_atom": {"about": "The energy to take one atom of the surface into the gas, alone or with ligands from within 5 Å. PET-MAD-S ranked up to 12 unlike atoms that have enough within that reach, mostly with only their own and the nearest others, and DFT relaxed what the easiest of those left behind. That had no further search, so each value is an upper bound on its reaction's energy in this cell. A lone atom was taken from a modified site. Bonds and moves are net changes, since a like atom can drop into the hole. Only these products were tried.", "from_this_surface": [{"leaves_as": "SiF₄(g)", "its_unpaired_electrons_in_r²SCAN+rVV10": 0, "energy_eV": {"r²SCAN+rVV10": 2.38, "RPBE": 1.33, "rev-vdW-DF2": 2.08, "HSE06": 1.74}, "methods_on_the_sign": "they agree", "bonds_cut": {"Si–O": 3, "Si–F": 3}, "net_bonds_gained_by_the_rest": {"Si–O": 3}, "its_ligands": "It had 1 of its 4 ligands, and took 3 from other atoms.", "atoms_tried": 7, "largest_move_of_the_rest_Å": 5.05}, {"leaves_as": "H₂O(g)", "its_unpaired_electrons_in_r²SCAN+rVV10": 0, "energy_eV": {"r²SCAN+rVV10": 0.25, "RPBE": -0.19, "rev-vdW-DF2": 0.16, "HSE06": 0.02}, "methods_on_the_sign": "they disagree, though the two with dispersion agree", "bonds_cut": {"Si–O": 1, "O–H": 1}, "net_bonds_gained_by_the_rest": {"Si–O": 1}, "its_ligands": "It had 1 of its 2 ligands, and took 1 from other atoms.", "atoms_tried": 12, "largest_move_of_the_rest_Å": 3.12}]}, "the_modified_layer": {"about": "All in r²SCAN+rVV10, as means over each group. For the surface's own atoms, two numbers are the values before and after the modification. Bonds are judged by distance. A back bond joins two of the starting surface's atoms, other than H and terminal groups, and counts as broken once it's 25% longer or another atom has gone into it. ICOHP (more negative for a stronger covalent bond, and not a bond energy) and the bond order ICOBI come from our DFT code's own, still provisional projection, and compare only between bonds of the same elements. Bader's charges are left out where their basins are in doubt. Löwdin's depend on the projection, and show only trends.", "added_atoms": [{"atoms": "10 F, bonded to 1 Si", "height_over_those_Å": 0.81, "Bader_charge_e": -0.87, "Löwdin_charge_e": -0.48, "F–Si": {"length_Å": 1.58, "ICOHP_eV": -8.98, "ICOBI": 0.66}}, {"atoms": "10 H, bonded to 1 O", "height_over_those_Å": 0.25, "Bader_charge_e": 0.64, "Löwdin_charge_e": 0.43, "H–O": {"length_Å": 0.971, "ICOHP_eV": -9.24, "ICOBI": 0.76}}], "lowest_and_highest_added_atom_over_the_starting_top_Å": [-0.14, 3.43], "mean_distance_to_the_nearest_like_added_atom_Å": {"H": 2.24, "F": 2.76}, "the_surface's_atoms": [{"atoms": "4 O, bonded to 1 H of the added atoms", "rise_Å": 0.72, "Bader_charge_e": [-1.67, -1.48], "change_of_Löwdin_charge_e": 0.03, "back_bonds_an_atom": {"before": 2.0, "kept": 1.0, "broken": 1.0}, "kept_back_bonds": {"to": "Si", "length_Å": [1.607, 1.603], "ICOHP_eV": [-9.11, -9.53], "ICOBI": [0.756, 0.84]}}, {"atoms": "2 lifted O, bonded to 1 H of the added atoms", "rise_Å": 1.59, "Bader_charge_e": [-1.67, -1.48], "change_of_Löwdin_charge_e": 0.03, "back_bonds_an_atom": {"before": 2.0, "kept": 1.0, "broken": 1.0}, "kept_back_bonds": {"to": "Si", "length_Å": [1.613, 1.617], "ICOHP_eV": [-9.01, -9.26], "ICOBI": [0.753, 0.811]}}, {"atoms": "2 lifted O, bonded to 2 H of the added atoms", "rise_Å": 3.06, "Bader_charge_e": [-1.67, -1.18], "change_of_Löwdin_charge_e": 0.12, "back_bonds_an_atom": {"before": 2.0, "kept": 0.0, "broken": 2.0}}, {"atoms": "4 Si, bonded to 1 F of the added atoms", "rise_Å": 0.96, "Bader_charge_e": [3.35, 3.36], "change_of_Löwdin_charge_e": 0.07, "back_bonds_an_atom": {"before": 4.0, "kept": 2.0, "broken": 2.0, "new": {"O": 1.0}}, "kept_back_bonds": {"to": "O", "length_Å": [1.606, 1.61], "ICOHP_eV": [-9.15, -9.28], "ICOBI": [0.762, 0.799]}}, {"atoms": "2 Si, bonded to 2 F of the added atoms", "rise_Å": 0.91, "Bader_charge_e": [3.35, 3.38], "change_of_Löwdin_charge_e": 0.14, "back_bonds_an_atom": {"before": 4.0, "kept": 1.0, "broken": 3.0, "new": {"O": 1.0}}, "kept_back_bonds": {"to": "O", "length_Å": [1.604, 1.6], "ICOHP_eV": [-9.18, -9.32], "ICOBI": [0.765, 0.784]}}, {"atoms": "1 lifted Si, bonded to 2 F of the added atoms", "rise_Å": 1.88, "Bader_charge_e": [3.35, 3.38], "change_of_Löwdin_charge_e": 0.14, "back_bonds_an_atom": {"before": 4.0, "kept": 2.0, "broken": 2.0}, "kept_back_bonds": {"to": "O", "length_Å": [1.604, 1.598], "ICOHP_eV": [-9.17, -9.4], "ICOBI": [0.761, 0.802]}}], "broken_back_bonds_in_the_cell": 24, "held_by_hydrogen_bonds_alone": {"H₂O": 2}}, "levels_eV": {"about": "The edges are the highest filled and lowest empty levels on the mesh, from the vacuum over the top face. The whole slab's are often states of its untreated back, so the upper half's take only levels with a third or more of their weight above about the starting slab's middle, and can jump by 1 eV or more as a level crosses that share. They are a thin slab's, which may be surface states, and aren't the bulk's ionisation energy or electron affinity.", "edges": {"r²SCAN+rVV10": {"before": {"whole_slab": [-8.75, -2.26], "upper_half": [-8.84, -1.56]}, "after": {"whole_slab": [-8.36, -1.88], "upper_half": [-8.36, -1.88]}}, "HSE06": {"before": {"whole_slab": [-9.69, -1.99], "upper_half": [-9.74, -1.36]}, "after": {"whole_slab": [-9.29, -1.64], "upper_half": [-9.29, -1.28]}}}, "rise_of_the_vacuum_level_over_the_held_atoms'_potential": {"r²SCAN+rVV10": -0.37, "RPBE": -0.33, "rev-vdW-DF2": -0.37, "HSE06": -0.35}}, "other_structures": {"others_that_r²SCAN+rVV10_relaxed_to_within_0.01_to_0.2_eV_a_cell": 2}, "structure": {"about": "Relaxed in r²SCAN+rVV10, in Cartesian Å, and without its 63 deepest atoms.", "cell": [[12.878, 0.0, 0.0], [-6.439, 11.153, 0.0], [0.0, 0.0, 27.0]], "added": ["H 3.19 5.74 13.36", "H 7.68 3.52 12.64", "H 8.60 2.29 12.59", "H 2.08 6.02 12.34", "F 4.36 0.10 12.26", "H 3.91 7.40 12.00", "H 9.80 3.84 11.67", "H -0.07 4.58 11.59", "F -4.47 10.91 11.56", "F 5.66 2.92 11.52", "F 0.13 9.32 11.51", "F 10.10 1.28 11.47", "H -3.44 8.33 11.40", "F 9.04 6.47 11.31", "H 4.75 9.64 11.14", "F 5.80 5.68 10.73", "F 2.17 2.48 10.67", "F 1.25 7.25 10.64", "F 6.81 0.88 10.63", "H -5.47 10.64 9.79"], "others": ["O 2.82 6.43 12.81", "O 8.60 3.25 12.72", "O 0.89 4.57 11.55", "O 4.61 7.89 11.49", "O -2.75 8.96 11.18", "Si -2.98 10.55 11.17", "O -2.45 4.28 11.04", "O 5.14 10.42 10.70", "Si -3.02 5.56 10.27", "Si 5.27 7.10 10.25", "Si 1.57 3.88 10.25", "Si 10.85 0.61 10.24", "Si 0.71 8.67 10.21", "Si 6.23 2.29 10.20", "O 3.86 0.00 9.75", "O 2.80 4.77 9.72", "O -0.87 1.59 9.72", "O -1.76 6.38 9.71", "O 7.45 3.19 9.68", "O 6.51 7.93 9.68", "O 1.94 9.53 9.67", "O -0.41 8.52 9.07", "O 5.10 2.16 9.07", "O 0.49 3.70 9.06", "O 4.20 6.86 9.06", "O 8.82 5.30 9.06", "O 9.75 0.48 9.05", "O -5.12 10.18 9.02", "Si 4.13 0.98 8.51", "Si 3.20 5.74 8.49", "Si -1.40 7.37 8.49", "Si -0.49 2.56 8.48", "Si 6.84 8.97 8.48", "Si 7.82 4.18 8.46", "Si 2.29 10.54 8.45", "O 2.80 1.65 7.90", "O 7.40 0.10 7.88", "O -1.81 3.26 7.87", "O -2.71 8.05 7.87", "O 6.49 4.87 7.87", "O 5.48 9.57 7.87", "O 1.90 6.44 7.86", "O 4.85 0.16 7.32", "O 3.93 4.89 7.32", "O -0.66 6.54 7.32", "O 0.24 1.73 7.31", "O 7.62 8.17 7.30", "O 8.52 3.34 7.28", "O 2.95 9.71 7.23", "Si 1.72 1.47 6.71", "Si 5.40 4.66 6.70", "Si -0.13 11.04 6.69", "Si -3.80 7.87 6.69", "Si 0.80 6.26 6.69", "Si 10.00 3.07 6.68", "Si 4.43 9.43 6.66", "O 5.46 3.17 6.09", "O -0.07 9.55 6.09", "O 10.05 1.57 6.09", "O 9.12 6.37 6.08", "O -4.67 11.14 6.08", "O 0.84 4.77 6.08", "O 4.48 7.94 6.06"]}, "run_times": ["r²SCAN+rVV10 relaxation of the starting surface in our DFT code, with other functionals' single points (126 atoms): 661 s on 16 vCPUs (AMD EPYC).", "r²SCAN+rVV10 relaxations of a gas in our DFT code, with other functionals' single points, 3 runs (2 to 5 atoms): 69 to 1,851 s each on 8 vCPUs (AMD EPYC).", "relaxations with the treatment undone, on the learned potential PET-MAD-S (1.6): 40 s on 16 vCPUs (AMD EPYC 9755).", "HSE06 single points in our DFT code, from r²SCAN+rVV10's states, 2 runs (126 to 146 atoms): 1,270 to 2,075 s each on 32 vCPUs (AMD EPYC, Intel Xeon).", "basin hopping on the learned potentials PET-MAD-XS and PET-MAD-S (1.6), 2 runs (146 atoms): 4,560 to 4,878 s each on 16 vCPUs (Intel Xeon).", "random changes to structures, with no calculation: 10 s on 4 vCPUs (AMD EPYC).", "relaxations with a learned potential, and not DFT, 3 runs (146 atoms): 1 to 41 s each on one shared H100.", "r²SCAN+rVV10 relaxations of a coverage's candidates in our DFT code, with other functionals' single points (146 atoms): 2,635 s on 16 vCPUs (AMD EPYC).", "r²SCAN+rVV10 relaxations of the surfaces that products leave behind, in our DFT code, with other functionals' single points (141 atoms): 4,422 s on 16 vCPUs (AMD EPYC 9755)."]}